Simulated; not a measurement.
{"formula": "HfFeSi2", "space_group": "Immm", "property": "magnetic ground state among collinear orders", "method": {"name": "r²SCAN", "program": "dft", "known_error": "On metals of V to Ni other than oxides and halides in our tests, it told rightly whether a magnet has a net moment or is an antiferromagnet in 82 of 96, made strong magnets' net moments 14% too large on average, and gave moments to 13 of 22 that have no magnetic order. Its competing phases and elements may have used one too. Put on one zero, their energies agreed within 0.13 meV per atom in nine of ten, but about one magnetic run in fifty ended in another state."}, "notes": ["The moments are spins alone, and a site's is that within a sphere whose radius is about 0.4 of its atom's shortest bond.", "A label such as Hf2 counts that element's sites, in the structure's order.", "The values with spin–orbit coupling rest on a further run, with no atom moved and the spins started along c. All the others leave it out.", "r²SCAN puts the magnetic metals Cr, Fe and Co too low in energy beside many of their compounds, so one that has been made can seem unstable, most of all where that element is among its competing phases.", "r²SCAN can give a metal moments that are too large, or that the real one lacks, and can choose the wrong order."], "caution": "Some of these results are doubtful; see the notes after them.", "values": {"magnetic_order": "antiferromagnetic", "kind_of_order_is_decided_in_this_method": false, "net_moment_μB_per_formula_unit": 0.0, "site_moments_μB": {"Hf2": [0.09, -0.09], "Fe1": [1.19, -1.19], "Fe2": [1.82, -1.82]}, "with_spin_orbit": {"sizes_of_spin_moments_μB": {"Fe": {"from": 1.2, "to": 1.81}}}, "without_it_on_the_same_k_points": {"sizes_of_spin_moments_μB": {"Fe": {"from": 1.2, "to": 1.81}}}, "list_of_orders": [{"order": "spins opposed in none of the Fe2–Fe2 pairs at 2.52 Å, none of the Fe1–Fe1 pairs at 3.86 Å, all of the Fe2–Fe2 pairs at 3.91 Å and half of the Fe1–Fe2 pairs at 4.44 Å", "energy_meV_per_magnetic_atom": -4.0}, {"order": "the ground state's order (spins opposed in none of the Fe2–Fe2 pairs at 2.52 Å, all of the Fe1–Fe1 pairs at 3.86 Å, all of the Fe2–Fe2 pairs at 3.91 Å and none of the Fe1–Fe2 pairs at 4.44 Å)", "energy_meV_per_magnetic_atom": -3.8}, {"order": "spins opposed in none of the Fe2–Fe2 pairs at 2.52 Å, all of the Fe1–Fe1 pairs at 3.86 Å, all of the Fe2–Fe2 pairs at 3.91 Å and all of the Fe1–Fe2 pairs at 4.44 Å", "energy_meV_per_magnetic_atom": -2.5}, {"order": "parallel spins", "energy_meV_per_magnetic_atom": 0}, {"order": "spins opposed in all of the Fe2–Fe2 pairs at 2.52 Å, none of the Fe1–Fe1 pairs at 3.86 Å, all of the Fe2–Fe2 pairs at 3.91 Å and half of the Fe1–Fe2 pairs at 4.44 Å", "energy_meV_per_magnetic_atom": 56}]}, "structure": {"cell": {"a": 5.048, "b": 7.787, "c": 17.048}, "sites": [["Hf", "4i", 0, 0, 0.1418], ["Hf", "8l", 0, 0.261, 0.4056], ["Fe", "4g", 0, 0.2535, 0], ["Fe", "8k", 0.25, 0.25, 0.25], ["Si", "4e", 0.2566, 0, 0], ["Si", "4f", 0.2599, 0.5, 0], ["Si", "4i", 0, 0, 0.3001], ["Si", "4j", 0.5, 0, 0.2114], ["Si", "8l", 0, 0.3506, 0.1358]], "relaxed_in": "r²SCAN", "starting_structure": "a calculated one from the Materials Project"}, "ground_state": {"method": "r²SCAN", "program": "dft", "energy_above_hull_meV_per_atom": 2}, "notes_on_the_results": {"notes": ["By their coarse meshes of k-points, the list's energies can be several meV off.", "The magnetic order is undecided, since the lowest states are too close to rank with confidence. One of them has a net moment of 0.6 μB per formula unit, and the values are for another. Spins are parallel out to 2.52 Å, and opposed in all of the Fe1–Fe1 pairs at 3.84 Å and in all of the Fe2–Fe2 pairs at 3.89 Å. The spins form alternating (010) layers, 3.9 Å apart.", "This is the lowest state found from 24 collinear starts. The list's distances and energies, per Fe, are from rougher runs with fewer k-points, on the structure relaxed from parallel spins. With the two compared states relaxed and with the full k-points, this state lies 8.5 meV per Fe below parallel spins. The order that is lowest in the list ends 1.4 meV per Fe above this one. The list leaves out further states, from +4.1 up."]}}